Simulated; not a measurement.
{"formula": "Mg9Cu2Al3Si7", "space_group": "P-6", "property": "plasma frequency and Fermi velocity", "method": {"name": "r²SCAN", "program": "The DFT code and BoltzTraP2 26.3.1", "known_error": "In our tests on 28 metals, its plasma frequencies missed the measured ones by 13% in the median and were mostly too high, most of all in the magnets Fe and FeSn, at 1.7 and 2.6 times the measured."}, "notes": ["BoltzTraP2 interpolated the bands from 180 irreducible k-points. The sums over the Fermi surface are at 300 K, without spin–orbit coupling. The plasma frequency is Drude's, unscreened. All electrons are taken to have one mean free path λ, which isn't calculated. Correlations that make electrons heavier are left out."], "caution": "Some of these results are doubtful; see the notes after them.", "structure": {"cell": {"a": 10.369, "c": 3.998}, "sites": [["Mg", "3j", 0.1887, 0.4765, 0], ["Mg", "3j", 0.4676, 0.3385, 0], ["Mg", "3k", 0.0308, 0.8362, 0.5], ["Cu", "1a", 0, 0, 0], ["Cu", "1d", "1/3", "2/3", 0.5], ["Al", "3k", 0.4159, 0.0874, 0.5], ["Si", "1f", "2/3", "1/3", 0.5], ["Si", "3j", 0.2468, 0.0446, 0], ["Si", "3k", 0.0838, 0.6065, 0.5]], "relaxed_in": "r²SCAN", "starting_structure": "a calculated one from the Open Quantum Materials Database"}, "values": {"plasma_frequency_eV": 3.1, "rms_fermi_velocity_1e5_m_per_s": 6.47, "resistivity_times_mean_free_path_1e-16_ohm_m2": 35.4, "lowest_plasma_frequency_eV": 1.35, "highest_plasma_frequency_eV": 5.02, "resistivity_times_mean_free_path_along_best_axis_1e-16_ohm_m2": 14.4, "resistivity_times_mean_free_path_along_worst_axis_1e-16_ohm_m2": 131}, "ground_state": {"method": "r²SCAN", "program": "dft", "energy_above_hull_meV_per_atom": 21, "magnetic_order": "none"}, "notes_on_the_results": {"notes": ["The plasma frequency is 1.35 eV in the ab plane and 5.02 along c, with a root mean square of 3.10. On their own k-mesh, these sums have 0.16 states per eV and atom at the Fermi level.", "The resistivity times λ is 131 × 10⁻¹⁶ Ω m² in the ab plane and 14.4 along c, with a harmonic mean of 35.4.", "Its free electrons move almost only along one direction. Such a metal often opens a gap by a Peierls distortion, which needs a larger cell or less symmetry than the relaxation allows."]}, "run_times": {"this_property": ["r²SCAN single point with band energies, 5 runs (21 atoms, 160 k-points): from 15 s (bands at 35 k-points) to 42 s (bands at 320 k-points) on 16 vCPUs (AMD EPYC), summing to 2.5 min.", "BoltzTraP2, band interpolation and Boltzmann transport, 3 runs (21 atoms, 8 bands): from 2 s (35 irreducible k-points) to 3 s (180 irreducible k-points) on 4 vCPUs (Intel Xeon), summing to 8 s.", "Together these used 41 vCPU-minutes."]}}